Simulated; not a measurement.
{"formula": "CaIrBO5", "space_group": "P-1", "property": "altermagnetism and spin splitting", "method": {"name": "r²SCAN", "program": "dft", "known_error": "Its classing of a given order agreed with a second analysis for all 137 antiferromagnets in our tests, so it is as sure as the calculated order and structure."}, "notes": ["These values belong to the calculated collinear order, which may well not be the real one, and another order would have others.", "The values leave out spin–orbit coupling.", "The remaining notes are on the crystal's structure and ground state.", "Without a U, r²SCAN can turn an insulating oxide or halide with moments into a metal.", "The magnetic orders were compared without spin–orbit coupling, which is strong on Ir, and can change which is lowest.", "r²SCAN can give a metal moments that are too large, or that the real one lacks, and can choose the wrong order."], "caution": "The crystal's structure or ground state is in some doubt; see the notes after the results.", "structure": {"cell": {"a": 5.241, "b": 5.25, "c": 6.937, "alpha": 104.21, "beta": 104.39, "gamma": 106.68}, "sites": [["Ca", "2i", 0.3356, 0.6391, 0.2927], ["Ir", "1a", 0, 0, 0], ["Ir", "1b", 0, 0, 0.5], ["B", "2i", 0.313, 0.6998, 0.7497], ["O", "2i", 0.0706, 0.9002, 0.2463], ["O", "2i", 0.1233, 0.6898, 0.8713], ["O", "2i", 0.2376, 0.415, 0.5771], ["O", "2i", 0.3309, 0.9083, 0.6396], ["O", "2i", 0.3972, 0.252, 0.105]], "relaxed_in": "r²SCAN", "starting_structure": "a calculated one from the Alexandria database"}, "values": {"is_altermagnet": false, "largest_spin_moment_within_a_sphere_μB": 0.56, "best_other_order_less_best_altermagnet_meV_per_magnetic_atom": -9.8}, "ground_state": {"method": "r²SCAN", "program": "dft", "energy_above_hull_meV_per_atom": 79, "magnetic_order": "antiferromagnetic"}, "notes_on_the_results": {"notes": ["In the calculated order, spins are opposed in all of the Ir1–Ir2 pairs at 3.47 Å. An element's sites are numbered as they come in the structure. The real crystal's pattern can be another.", "It isn't an altermagnet, since a translation takes one spin's atoms to the other's, which makes the two spins' bands the same at every k-point. Of the orders that were searched, the best altermagnet lies 9.8 meV per Ir higher. That compares the best order of each sort on the structure and k-points of the search's rougher runs, and so leaves out what each gains by relaxing.", "The remaining notes are on the crystal's structure and ground state.", "The crystal's relaxation began in space group C2/c with 16 atoms in the primitive cell, and didn't keep that symmetry.", "Against the structure on which the magnetic orders were first compared, the lowest one's relaxation shifts atoms by up to 0.34 Å.", "Spin–orbit coupling takes the ground state's density of states at the Fermi level from 0.19 to 0.24 per eV per atom.", "By the formula's charges, its Ir has four 5d electrons, and in an octahedron spin–orbit coupling usually leaves such an ion with no moment (J = 0). So the real crystal may well have no moments on Ir, and no order of them. In our tests K₂OsBr₆ and Ba₂YIrO₆ kept their moments even with the coupling, though both are really non-magnetic (Warzanowski et al., doi:10.1103/PhysRevB.108.125120, 2023; and Hammerath et al., arXiv:1707.06027, 2017)."]}}